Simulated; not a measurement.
{"material": "amorphous Zr₆₆Y₂₃Nb₁₁ oxide", "family": "amorphous high-κ oxides", "design": {"base": "Zr", "second": "Y", "second_percent": 23, "third": "Nb", "third_percent": 11, "fourth": null, "fourth_percent": 0, "nitrogen": 0}, "nominal_atomic_percent": {"Nb": 3.74, "O": 65.99, "Y": 7.82, "Zr": 22.45}, "method": "One cell of this glass, which learned potentials quenched from the melt and DFT then relaxed. One cell's values scatter about the glass's. Springs kept the hot anions from pairing. So fast a quench leaves more disorder than a real glass has, and the composition may really crystallise or unmix. VASP then calculated the cells in r²SCAN+rVV10 at one k-point, without spin. A cell counts as relaxed if no force is over 0.15 eV/Å. A learned potential proposes how the ions follow a strain or a field, and directions in which it slides are pinned. That can leave one cell's modulus a fifth too high. The moduli are Voigt's averages, an upper bound. Neighbours are counted within 1.32 times the cation's usual distance to its three nearest anions, and their means are over the cations. The mean bond length averages each kind of bond's median. The formation energy is from the elements' crystals and molecules, whose runs had their own cutoff and k-meshes, with no correction. The electrons' responses are plain r²SCAN's. The spectrum is of independent electrons on a finer mesh, with the empty bands raised by HSE06's shift. Tauc's line is fitted where α is 30,000 to 200,000 per cm, and no gap is given where it ends well below the cells' lowest transitions. The index is at 633 nm, from ε∞ in a finite field, with that spectrum's dispersion.", "check_against_measurements": {"summary": "Against measurements on dense films and bulk glasses of oxides and oxynitrides, this method's mean error, and its root-mean-square error in a change, were: density 1% low and 5% (45 cases); Young's modulus 18% low and 21% (29 cases); index 1% high and 3% (34 cases); dielectric constant κ 3% low and 37% (76 cases); Tauc gap 13% low and 23% (31 cases, and 1 with no value). Over amorphous materials of all sorts, they were 1% high and 2% for 50 bond lengths, and 1% high and 13% for 53 coordination numbers. No formation energy or thermal conductivity was compared.", "properties": {"density": {"bar": "met", "least_change_taken_as_resolved": "12%"}, "Young's modulus": {"bar": "missed, with an error in a change of 21% (23% among films), against a bar of 11% and 64% for predicting no change", "least_change_taken_as_resolved": "26%"}, "refractive index": {"bar": "missed, with an error in a change of 4.1% among films, against a bar of 3.5% and 19% for predicting no change", "least_change_taken_as_resolved": "7%"}, "dielectric constant κ": {"bar": "missed, with an error in a change of 37% (45% among films), against a bar of 15% and 90% for predicting no change", "least_change_taken_as_resolved": "57%"}, "Tauc gap": {"bar": "missed, with an error in a change of 23%, against a bar of 9% and 39% for predicting no change", "least_change_taken_as_resolved": "26%"}, "mean bond length": {"bar": "missed, with an error in a change of 2.7% among films, against a bar of 2% and 22% for predicting no change", "least_change_taken_as_resolved": "4%"}, "mean coordination number": {"bar": "missed, with an error in a change of 13% (15% among films), against a bar of 10% and 69% for predicting no change", "least_change_taken_as_resolved": "17%"}}}, "known_limit": "In the comparison with measurements, five of nine films with much La or Zr had a calculated κ of 1.6 to 1.8 times the measured one, though two of LaLuO₃ had a third too little. So a rise in κ that comes from adding either may not be real.", "atoms_in_the_cell": {"Nb": 4, "O": 66, "Y": 8, "Zr": 22}, "density_g_per_cm3": 5.484, "youngs_modulus_gpa": 121.236, "mean_coordination": 6.618, "mean_bond_length_angstrom": 2.176, "formation_energy_ev_per_atom": -3.627, "bulk_modulus_gpa": 133.696, "shear_modulus_gpa": 44.94, "failures": [], "structure_from_the_learned_potential": {"cubic_cell_side_angstrom": 10.792, "positions_angstrom": {"Nb": [[8.754, 0.916, 1.293], [1.452, 7.381, 2.553], [5.765, 2.945, 1.333], [5.791, 2.09, 6.205]], "O": [[0.596, 1.223, 0.35], [4.518, 4.402, 0.817], [1.915, 3.666, 10.678], [5.863, 9.332, 5.46], [5.225, 5.731, 3.484], [10.224, 4.978, 0.1], [7.272, 10.363, 1.556], [4.604, 2.912, 2.83], [2.845, 6.552, 9.721], [6.31, 6.348, 6.051], [5.157, 1.282, 0.446], [5.79, 1.021, 4.715], [6.295, 3.562, 4.992], [1.049, 4.472, 8.072], [3.352, 9.833, 10.58], [5.068, 0.727, 7.595], [3.337, 7.027, 2.512], [10.658, 10.126, 6.83], [1.971, 3.175, 3.046], [8.745, 4.812, 6.003], [2.639, 0.751, 1.872], [3.065, 5.035, 4.656], [8.68, 0.748, 10.205], [8.996, 2.855, 0.803], [9.846, 1.797, 7.881], [0.394, 4.848, 5.563], [1.899, 9.155, 3.38], [5.819, 8.222, 7.875], [10.247, 7.169, 2.475], [10.208, 1.485, 2.638], [7.393, 1.632, 7.121], [1.245, 0.678, 4.226], [3.471, 10.226, 5.422], [8.203, 9.677, 7.324], [6.62, 5.782, 9.459], [0.788, 7.478, 7.176], [8.232, 7.132, 7.917], [8.854, 4.275, 8.626], [1.768, 1.405, 8.681], [6.172, 9.931, 9.823], [0.16, 7.228, 9.759], [3.956, 2.824, 9.054], [8.16, 6.692, 0.64], [1.048, 7.05, 4.469], [9.422, 2.355, 5.297], [5.753, 7.884, 0.661], [6.617, 3.194, 10.269], [1.089, 2.516, 6.268], [8.451, 10.485, 4.601], [3.464, 4.989, 7.247], [9.846, 9.998, 1.441], [1.564, 5.536, 1.756], [3.889, 2.59, 5.924], [7.053, 4.431, 1.713], [2.756, 9.229, 7.927], [6.68, 8.246, 3.398], [5.828, 4.001, 7.398], [7.232, 1.846, 2.425], [10.15, 4.163, 3.334], [8.737, 8.733, 9.829], [1.173, 8.531, 0.991], [4.794, 10.157, 2.807], [9.24, 7.691, 5.581], [3.33, 7.54, 5.82], [8.071, 5.849, 3.6], [0.355, 9.608, 9.341]], "Y": [[6.615, 1.192, 9.246], [1.547, 9.248, 5.687], [8.087, 3.572, 3.699], [4.322, 8.312, 4.04], [4.626, 4.84, 9.377], [0.287, 3.417, 1.407], [3.532, 1.119, 3.858], [2.874, 1.594, 10.597]], "Zr": [[7.344, 8.173, 6.163], [9.93, 8.428, 7.978], [9.857, 8.046, 0.577], [6.742, 6.555, 2.308], [9.066, 0.499, 6.325], [1.166, 5.349, 9.915], [4.529, 9.645, 7.112], [2.629, 2.93, 7.539], [0.917, 10.726, 2.28], [7.441, 5.246, 7.506], [10.754, 0.749, 9.309], [5.133, 9.847, 0.747], [0.501, 2.636, 4.353], [8.236, 4.6, 10.672], [6.79, 10.345, 3.552], [4.91, 4.978, 5.532], [10.134, 3.65, 7.034], [1.956, 6.051, 6.241], [2.113, 8.503, 9.667], [3.349, 4.793, 2.62], [6.899, 7.948, 9.634], [9.894, 6.14, 4.445]]}}, "structure_relaxed_by_dft": {"cubic_cell_side_angstrom": 10.787, "positions_angstrom": {"Nb": [[8.752, 0.912, 1.296], [1.448, 7.383, 2.55], [5.774, 2.936, 1.336], [5.791, 2.109, 6.211]], "O": [[0.587, 1.215, 0.36], [4.519, 4.413, 0.817], [1.911, 3.653, 10.684], [5.869, 9.346, 5.459], [5.218, 5.74, 3.482], [10.209, 4.98, 0.107], [7.271, 10.367, 1.57], [4.589, 2.91, 2.809], [2.847, 6.542, 9.703], [6.312, 6.337, 6.056], [5.149, 1.277, 0.44], [5.801, 1.039, 4.707], [6.277, 3.567, 4.961], [1.048, 4.461, 8.089], [3.352, 9.815, 10.568], [5.056, 0.739, 7.593], [3.328, 7.018, 2.505], [10.654, 10.123, 6.841], [1.963, 3.17, 3.04], [8.727, 4.808, 6.003], [2.645, 0.738, 1.871], [3.054, 5.031, 4.637], [8.672, 0.744, 10.206], [8.984, 2.857, 0.811], [9.839, 1.794, 7.875], [0.39, 4.847, 5.573], [1.905, 9.145, 3.385], [5.822, 8.218, 7.87], [10.249, 7.16, 2.471], [10.191, 1.481, 2.643], [7.388, 1.607, 7.11], [1.243, 0.673, 4.23], [3.478, 10.215, 5.409], [8.196, 9.67, 7.306], [6.606, 5.773, 9.453], [0.821, 7.478, 7.187], [8.223, 7.125, 7.915], [8.844, 4.267, 8.63], [1.767, 1.396, 8.679], [6.18, 9.923, 9.821], [0.166, 7.222, 9.757], [3.949, 2.835, 9.06], [8.147, 6.708, 0.628], [1.057, 7.04, 4.469], [9.407, 2.366, 5.295], [5.747, 7.888, 0.684], [6.611, 3.188, 10.27], [1.08, 2.513, 6.273], [8.477, 10.487, 4.574], [3.467, 4.969, 7.229], [9.842, 9.987, 1.44], [1.562, 5.541, 1.717], [3.884, 2.566, 5.916], [7.042, 4.452, 1.71], [2.75, 9.251, 7.908], [6.688, 8.237, 3.431], [5.839, 3.957, 7.375], [7.214, 1.867, 2.405], [10.15, 4.172, 3.34], [8.742, 8.734, 9.81], [1.181, 8.538, 0.99], [4.793, 10.149, 2.812], [9.266, 7.694, 5.611], [3.358, 7.531, 5.828], [8.07, 5.865, 3.601], [0.358, 9.599, 9.336]], "Y": [[6.612, 1.193, 9.242], [1.548, 9.257, 5.696], [8.082, 3.585, 3.699], [4.315, 8.303, 4.031], [4.599, 4.855, 9.39], [0.278, 3.414, 1.416], [3.54, 1.119, 3.861], [2.872, 1.594, 10.601]], "Zr": [[7.339, 8.155, 6.147], [9.924, 8.408, 7.951], [9.856, 8.048, 0.57], [6.734, 6.562, 2.3], [9.061, 0.499, 6.321], [1.163, 5.346, 9.931], [4.532, 9.643, 7.107], [2.627, 2.913, 7.534], [0.92, 10.71, 2.28], [7.433, 5.241, 7.514], [10.749, 0.742, 9.303], [5.124, 9.85, 0.753], [0.499, 2.628, 4.358], [8.226, 4.601, 10.675], [6.785, 10.34, 3.578], [4.904, 4.983, 5.511], [10.127, 3.654, 7.033], [1.967, 6.045, 6.238], [2.108, 8.497, 9.642], [3.338, 4.79, 2.595], [6.903, 7.949, 9.629], [9.894, 6.139, 4.444]]}}, "run_times": ["melt and quench on the learned potential PET-MAD-S 1.6 (with VASP's single points, to correct its pressure), 6 runs (97 to 103 atoms): 6,269 to 16,049 s each on 4 vCPUs (AMD EPYC).", "r²SCAN+rVV10 relaxation in VASP, 6 runs (97 to 103 atoms): 317 to 990 s each on 16 vCPUs (AMD EPYC).", "r²SCAN response to a field in VASP, 4 runs (100 to 103 atoms): 1,390 to 2,347 s each on 16 vCPUs (AMD EPYC, Intel Xeon).", "r²SCAN+rVV10 force constants in VASP, 4 runs (100 to 103 atoms): 513 to 996 s each on 16 vCPUs (AMD EPYC, Intel Xeon).", "r²SCAN+rVV10 elastic constants in VASP, 6 runs (97 to 103 atoms): 788 to 1,267 s each on 16 vCPUs (AMD EPYC, Intel Xeon).", "HSE06 levels in VASP, 4 runs (100 to 103 atoms): 299 to 452 s each on 16 vCPUs (AMD EPYC).", "r²SCAN optical spectrum in VASP, 4 runs (100 to 103 atoms): 656 to 1,332 s each on 16 vCPUs (AMD EPYC, Intel Xeon)."]}